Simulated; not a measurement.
{"formula": "LaNi5H7", "space_group": "P6_3mc", "property": "Bader charges", "method": {"name": "r²SCAN, with Bader's analysis of the density", "program": "our DFT code", "known_error": "In our tests on over 100 crystals, our DFT code's and VASP's mean charges of an element differed by 0.01 e in the median, and by about 0.3 e at most, in perchlorates, where our DFT code's match a calculation with all the electrons."}, "notes": ["Sites are numbered by element in the order of the structure's list, and are given only where an element's atoms differ by 0.05 e or more.", "A Bader charge is not an oxidation state: in a salt it's usually smaller, and in an alloy it also counts how the atoms share the space.", "Our own script averages the atoms' charges, and gives any maximum of the density on a bond between two like atoms of a non-metal or metalloid to those atoms.", "Electrons between the atoms, as in an electride, count as an atom's unless the density has a maximum there."], "caution": "The crystal's structure or ground state is in some doubt; see the notes after the results.", "values": {"mean_charges_e": {"La": 1.74, "Ni": 0.16, "H": -0.36}, "charges_of_unlike_sites_e": {"Ni1": 0.1, "Ni2": 0.1, "Ni3": 0.21}, "mean_basin_volumes_Å3": {"La": 19.3, "Ni": 11.5, "H": 4.2}}, "structure": {"cell": {"a": 5.32, "c": 8.65}, "sites": [["La", "2a", 0, 0, 0], ["Ni", "2b", "1/3", "2/3", 0.011], ["Ni", "2b", "1/3", "2/3", 0.534], ["Ni", "6c", 0.5003, 0.4997, 0.2653], ["H", "2b", "1/3", "2/3", 0.195], ["H", "6c", 0.1512, 0.8488, 0.7461], ["H", "6c", 0.4937, 0.5063, 0.4566]], "relaxed_in": "r²SCAN", "starting_structure": "a calculated one from the Materials Project"}, "ground_state": {"method": "r²SCAN", "program": "our DFT code", "energy_above_hull_meV_per_atom": 80, "magnetic_order": "antiferromagnetic", "kind_of_order_is_decided_in_this_method": false}, "notes_on_the_results": {"notes": ["The remaining notes are on the crystal's structure and ground state.", "The magnetic order is undecided, since the lowest states are too close to rank with confidence. DFT often gives a metal weak moments that the real one lacks, so this one's may not be real."]}, "run_times": {"this_property": ["Our DFT code, r²SCAN single point with Bader charges (26 atoms, 600 k-points, spin-polarised): 90 s on 16 vCPUs (AMD EPYC)."]}}